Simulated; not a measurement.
{"formula": "Ti8Mo2Rh", "space_group": "C2/m", "property": "Bader charges", "method": {"name": "r²SCAN, with Bader's analysis of the density", "program": "our DFT code", "known_error": "In our tests on over 100 crystals, our DFT code's and VASP's mean charges of an element differed by 0.01 e in the median, and by about 0.3 e at most, in perchlorates, where our DFT code's match a calculation with all the electrons."}, "notes": ["Sites are numbered by element in the order of the structure's list, and are given only where an element's atoms differ by 0.05 e or more.", "A Bader charge is not an oxidation state: in a salt it's usually smaller, and in an alloy it also counts how the atoms share the space.", "Our own script averages the atoms' charges, and gives any maximum of the density on a bond between two like atoms of a non-metal or metalloid to those atoms.", "Electrons between the atoms, as in an electride, count as an atom's unless the density has a maximum there."], "structure": {"cell": {"a": 14.913, "b": 4.569, "c": 5.222, "beta": 91.89}, "sites": [["Ti", "4i", 0.0862, 0, 0.4312], ["Ti", "4i", 0.1793, 0, 0.9288], ["Ti", "4i", 0.3576, 0, 0.7689], ["Ti", "4i", 0.4533, 0, 0.2663], ["Mo", "4i", 0.2703, 0, 0.3511], ["Rh", "2a", 0, 0, 0]], "relaxed_in": "r²SCAN", "starting_structure": "a calculated one from the Alexandria database"}, "values": {"mean_charges_e": {"Ti": 0.77, "Mo": -1.73, "Rh": -2.71}, "charges_of_unlike_sites_e": {"Ti1": 0.67, "Ti2": 0.97, "Ti3": 0.69, "Ti4": 0.76}, "mean_basin_volumes_Å3": {"Ti": 12.7, "Mo": 24.4, "Rh": 27.5}}, "ground_state": {"method": "r²SCAN", "program": "our DFT code", "energy_above_hull_meV_per_atom": 31, "magnetic_order": "none"}, "run_times": {"this_property": ["Our DFT code, r²SCAN single point with Bader charges (11 atoms, 540 k-points): 27 s on 16 vCPUs (AMD EPYC)."]}}